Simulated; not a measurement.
{"material": "Pmmn Ag₃Sn(001) on P6₃/mmc La(0001)", "family": "joints between two conductors", "design": {"substrate": "La", "film": "Ag3Sn", "fit": 1}, "method": "One abrupt interface between two stoichiometric slabs in vacuum, at 0 K, with the film strained to the substrate. Indices are on the axes of each space group's standard setting. Each crystal was relaxed beforehand in r²SCAN+rVV10 in VASP. The learned potential PET-MAD ranked its faces and endings, and with D3 chose the arrangement, and but for magnetic metals and some other magnets set the film's thinning and inner displacements and each slab's far face, which DFT holds as they are. r²SCAN+rVV10 in our DFT code (PAW, 480 eV, dipole correction) relaxed up to 6 Å on each side of the interface, and the same atoms of each slab alone, for up to three pairs of endings. The values are those of the pair with the highest work of separation less the cost of its two cuts, which is the potential's less what the bare slabs gain in DFT.", "check_against_measurements": {"summary": "The works were compared with published values for 30 pairs. The 6 pairs of solid elements, whose values rest on estimated surface energies, were 0.27 J/m² off (root mean square), but the 24 of a metal on a carbide, nitride or boride, mostly measured as liquid drops and then raised by 28% (the median by which the solid metals' calculated surface energies exceed their liquids' measured surface tensions), were 1.3 J/m² too high on average, and their differences hardly beat predicting none (1.15 against 1.26 J/m²). The work functions of 41 faces, nearly all of elements, were 0.31 eV off, and 0.11 eV too low on average. Works between other compounds, and the distance, are unchecked. About a fifth of the library was added after this comparison: most of its magnets, ordered alloys and semimetals, every crystal of over 24 atoms, and those with Pr, Nd or a noble gas.", "properties": {"work of separation": {"bar": "missed, with an error in a change of 1.18 J/m², against a bar of 0.45 and 1.44 for predicting no change", "least_change_taken_as_resolved": "1.45 J/m²"}, "contact potential": {"bar": "missed, with an error in a change of 0.41 eV, against a bar of 0.30 and 0.82 for predicting no change", "least_change_taken_as_resolved": "0.45 eV"}}}, "warnings": ["Nothing tests how far the two crystals would react in time, or whether this interface could be grown. Other faces, endings or oxygen contents can give very different values."], "substrate": {"formula": "La", "space_group": "P6_3/mmc", "lattice_lengths_A": [3.75, 3.75, 11.956], "face": "(0001)", "cells_in_the_ending": 1, "outer_planes_before_relaxing": "La, La at 3.0 Å", "bare_work_function_eV": 3.34}, "film": {"formula": "Ag3Sn", "space_group": "Pmmn", "lattice_lengths_A": [4.764, 6.022, 5.165], "face": "(001)", "cells_in_the_ending": 1, "outer_planes_before_relaxing": "AgSn, Ag₂ at 0.9 Å, Ag₂ at 2.6 Å", "on_the_relaxed_bare_face": "each element's outermost atom lies at a depth of 0.0 Å for Sn and 0.2 Å for Ag", "note": "The lattice lengths are the unstrained crystal's, and the bare levels the strained film's.", "bare_work_function_eV": 4.42}, "fit": "5 cells of Ag₃Sn(001) on 12 of La(0001), with [110] along [11-20], in 146.2 Å² and 168 atoms; the film is strained by +4.7% and −2.6% in the plane and −0.8% along its normal", "values": {"work_of_separation_J_per_m2": 2.1, "shortest_distance_across_A": 2.99, "contact_potential_eV": 1.08}, "standard_errors": {}, "definitions": {"work_of_separation_J_per_m2": "The energy to part the interface into two relaxed slabs, with the film still strained.", "shortest_distance_across_A": "The shortest distance between an atom of the substrate and one of the film.", "contact_potential_eV": "The film's work function less the substrate's, on the bare faces that join."}, "search": ["the learned potential PET-MAD, with D3's dispersion, relaxed 32 placings, and has a work of separation of 2.12 J/m² for this one", "La ends, before relaxing and in one cell of its face, in La, La at 3.0 Å", "Ag₃Sn ends, before relaxing and in one cell of its face, in AgSn, Ag₂ at 0.9 Å, Ag₂ at 2.6 Å"], "other_endings": [], "bonding": "shortest distance across 2.99 Å (Ag–La, the film's atom first); contacts within 1.17 times their covalent radii and 0.7 Å of both atoms' shortest: Ag–La 20.5 per nm² at 2.99–3.84 Å, Sn–La 11.6 per nm² at 3.15–3.86 Å", "structure": {"cell_A": [[-7.501, 0.0, 0.0], [0.0, -19.487, 0.0], [0.0, 0.0, 38.4]], "symbols": "La La La La La La La La La La La La La La La La La La La La La La La La La La La La La La La La La La La La La La La La La La La La La La La La Sn Ag Ag Ag Ag Ag Ag Sn Sn Ag Ag Ag Ag Ag Ag Sn Sn Ag Ag Ag Ag Ag Ag Sn Sn Ag Ag Ag Ag Ag Ag Sn Sn Ag Ag Ag Ag Ag Ag Sn Sn Ag Ag Ag Ag Ag Ag Sn Sn Ag Ag Ag Ag Ag Ag Sn Sn Ag Ag Ag Ag Ag Ag Sn Sn Ag Ag Ag Ag Ag Ag Sn Sn Ag Ag Ag Ag Ag Ag Sn Sn Ag Ag Ag Ag Ag Ag Sn Sn Ag Ag Ag Ag Ag Ag Sn Sn Ag Ag Ag Ag Ag Ag Sn Sn Ag Ag Ag Ag Ag Ag Sn Sn Ag Ag Ag Ag Ag Ag Sn", "substrate_atoms": 48, "positions_from_the_learned_potential_A": [[-5.62, -14.08, 6.76], [-5.61, -16.25, 9.52], [-4.22, -15.15, 12.7], [-6.4, -16.3, 15.93], [-1.87, -14.08, 6.76], [-1.86, -16.25, 9.52], [-0.11, -15.46, 12.44], [-2.46, -16.13, 15.08], [-3.75, -10.83, 6.76], [-3.74, -13.0, 9.52], [-2.01, -12.22, 12.4], [-3.5, -12.83, 15.84], [-5.62, -7.58, 6.76], [-5.61, -9.76, 9.52], [-3.96, -8.59, 12.66], [-5.92, -10.05, 15.82], [-7.5, -10.83, 6.76], [-7.49, -13.0, 9.52], [-5.5, -11.9, 12.63], [-0.02, -13.23, 14.92], [-1.87, -7.58, 6.76], [-1.86, -9.76, 9.52], [-7.41, -8.85, 12.46], [-1.85, -9.9, 14.92], [-3.75, -4.34, 6.76], [-3.74, -6.51, 9.52], [-1.79, -5.53, 12.67], [-3.11, -6.68, 15.96], [-5.62, -1.09, 6.76], [-5.61, -3.26, 9.52], [-3.84, -2.0, 12.81], [-5.7, -3.81, 15.74], [-7.5, -4.34, 6.76], [-7.49, -6.51, 9.52], [-5.09, -5.48, 12.62], [-6.98, -6.91, 15.04], [-1.87, -1.09, 6.76], [-1.86, -3.26, 9.52], [-7.35, -2.48, 12.59], [-1.96, -3.0, 15.52], [-3.75, -17.33, 6.76], [-3.74, -0.01, 9.52], [-1.92, -18.73, 12.54], [-3.83, -19.07, 15.83], [-7.5, -17.33, 6.76], [-7.49, -0.01, 9.52], [-5.43, -18.32, 12.75], [-0.05, -0.45, 15.39], [-6.94, -9.55, 31.64], [-1.69, -7.61, 31.42], [-6.53, -6.64, 30.75], [-1.35, -4.68, 30.75], [-0.54, -8.6, 29.03], [-2.85, -6.63, 29.03], [-5.45, -7.61, 28.21], [-0.2, -5.67, 28.16], [-6.94, -9.56, 26.47], [-1.7, -7.62, 26.44], [-6.57, -6.64, 25.58], [-1.32, -4.69, 25.58], [-0.57, -8.59, 23.93], [-2.82, -6.64, 23.93], [-5.44, -7.61, 23.07], [-0.2, -5.67, 23.04], [-6.99, -9.58, 21.28], [-1.72, -7.7, 21.42], [-6.75, -6.79, 20.41], [-1.3, -4.71, 20.52], [-0.64, -8.56, 18.0], [-2.8, -6.79, 19.04], [-5.47, -7.59, 17.97], [-0.41, -5.52, 17.81], [-2.44, -13.45, 31.64], [-4.69, -11.51, 31.42], [-2.03, -10.54, 30.75], [-4.35, -8.58, 30.75], [-3.54, -12.5, 29.03], [-5.85, -10.53, 29.03], [-0.95, -11.51, 28.21], [-3.2, -9.56, 28.16], [-2.44, -13.46, 26.47], [-4.7, -11.51, 26.44], [-2.07, -10.54, 25.58], [-4.32, -8.59, 25.58], [-3.57, -12.48, 23.93], [-5.82, -10.54, 23.93], [-0.94, -11.51, 23.07], [-3.2, -9.56, 23.04], [-2.39, -13.47, 21.32], [-4.69, -11.52, 21.4], [-2.01, -10.46, 20.32], [-4.37, -8.65, 20.49], [-3.48, -12.48, 18.95], [-5.85, -10.62, 18.92], [-0.91, -11.51, 17.7], [-3.31, -9.65, 17.84], [-0.94, -1.76, 31.64], [-3.19, -19.31, 31.42], [-0.53, -18.33, 30.75], [-2.85, -16.38, 30.75], [-2.04, -0.81, 29.03], [-4.35, -18.32, 29.03], [-6.95, -19.31, 28.21], [-1.7, -17.36, 28.16], [-0.94, -1.77, 26.47], [-3.2, -19.31, 26.44], [-0.57, -18.33, 25.58], [-2.82, -16.38, 25.58], [-2.07, -0.79, 23.93], [-4.32, -18.33, 23.93], [-6.94, -19.31, 23.07], [-1.7, -17.36, 23.04], [-0.94, -1.77, 21.22], [-3.13, -19.34, 21.32], [-0.58, -18.33, 20.51], [-2.65, -16.25, 20.42], [-2.01, -0.81, 18.51], [-4.13, -18.16, 18.89], [-6.65, -19.09, 18.16], [-1.51, -17.48, 17.86], [-5.44, -17.35, 31.64], [-0.19, -15.41, 31.42], [-5.03, -14.44, 30.75], [-7.35, -12.48, 30.75], [-6.54, -16.39, 29.03], [-1.35, -14.42, 29.03], [-3.95, -15.41, 28.21], [-6.2, -13.46, 28.16], [-5.44, -17.36, 26.47], [-0.2, -15.41, 26.44], [-5.07, -14.44, 25.58], [-7.32, -12.48, 25.58], [-6.57, -16.38, 23.93], [-1.32, -14.44, 23.93], [-3.94, -15.41, 23.07], [-6.2, -13.46, 23.04], [-5.37, -17.36, 21.38], [-0.17, -15.33, 21.41], [-5.04, -14.39, 20.49], [-7.39, -12.57, 20.33], [-6.59, -16.29, 19.04], [-1.28, -14.43, 18.01], [-3.93, -15.45, 17.96], [-6.07, -13.42, 17.86], [-3.94, -5.66, 31.64], [-6.19, -3.72, 31.42], [-3.53, -2.74, 30.75], [-5.85, -0.79, 30.75], [-5.04, -4.7, 29.03], [-7.35, -2.73, 29.03], [-2.45, -3.72, 28.21], [-4.7, -1.77, 28.16], [-3.94, -5.67, 26.47], [-6.2, -3.72, 26.44], [-3.57, -2.74, 25.58], [-5.82, -0.79, 25.58], [-5.07, -4.69, 23.93], [-7.32, -2.74, 23.93], [-2.44, -3.72, 23.07], [-4.7, -1.77, 23.04], [-4.04, -5.66, 21.34], [-6.25, -3.68, 21.31], [-3.59, -2.72, 20.55], [-5.78, -0.8, 20.53], [-5.34, -4.84, 18.85], [-7.43, -2.7, 18.51], [-2.81, -4.02, 18.22], [-4.7, -1.78, 18.02]], "relaxed_positions_A": [[-5.62, -14.08, 6.76], [-5.61, -16.25, 9.52], [-3.93, -15.3, 12.55], [-6.19, -16.11, 15.9], [-1.87, -14.08, 6.76], [-1.86, -16.25, 9.52], [-0.02, -15.37, 12.49], [-2.3, -16.06, 15.23], [-3.75, -10.83, 6.76], [-3.74, -13.0, 9.52], [-1.89, -12.14, 12.44], [-3.55, -12.74, 15.84], [-5.62, -7.58, 6.76], [-5.61, -9.76, 9.52], [-3.82, -8.8, 12.52], [-5.83, -9.96, 15.79], [-7.5, -10.83, 6.76], [-7.49, -13.0, 9.52], [-5.48, -12.07, 12.51], [-0.08, -13.0, 15.19], [-1.87, -7.58, 6.76], [-1.86, -9.76, 9.52], [-7.38, -8.88, 12.45], [-1.88, -9.73, 15.15], [-3.75, -4.34, 6.76], [-3.74, -6.51, 9.52], [-1.72, -5.59, 12.61], [-3.22, -6.71, 15.93], [-5.62, -1.09, 6.76], [-5.61, -3.26, 9.52], [-3.78, -2.3, 12.67], [-5.65, -3.59, 15.79], [-7.5, -4.34, 6.76], [-7.49, -6.51, 9.52], [-5.36, -5.58, 12.58], [-7.08, -6.76, 15.26], [-1.87, -1.09, 6.76], [-1.86, -3.26, 9.52], [-7.45, -2.39, 12.66], [-1.84, -3.07, 15.66], [-3.75, -17.33, 6.76], [-3.74, -0.01, 9.52], [-1.78, -18.6, 12.6], [-3.69, -19.18, 15.73], [-7.5, -17.33, 6.76], [-7.49, -0.01, 9.52], [-5.51, -18.53, 12.67], [0.05, -0.14, 15.61], [-6.94, -9.46, 31.8], [-1.69, -7.52, 31.57], [-6.53, -6.55, 30.9], [-1.34, -4.59, 30.9], [-0.54, -8.51, 29.18], [-2.84, -6.54, 29.18], [-5.44, -7.52, 28.36], [-0.19, -5.58, 28.32], [-6.94, -9.47, 26.62], [-1.69, -7.53, 26.6], [-6.56, -6.55, 25.73], [-1.32, -4.6, 25.74], [-0.57, -8.49, 24.08], [-2.81, -6.55, 24.08], [-5.44, -7.52, 23.22], [-0.19, -5.58, 23.19], [-6.99, -9.47, 21.42], [-1.72, -7.58, 21.53], [-6.73, -6.66, 20.54], [-1.3, -4.62, 20.64], [-0.65, -8.45, 18.14], [-2.81, -6.68, 19.09], [-5.49, -7.53, 18.1], [-0.44, -5.37, 17.95], [-2.44, -13.36, 31.8], [-4.69, -11.42, 31.57], [-2.03, -10.45, 30.9], [-4.34, -8.49, 30.9], [-3.54, -12.41, 29.18], [-5.84, -10.44, 29.18], [-0.94, -11.42, 28.36], [-3.19, -9.47, 28.32], [-2.44, -13.37, 26.62], [-4.69, -11.42, 26.6], [-2.06, -10.45, 25.73], [-4.32, -8.5, 25.74], [-3.57, -12.39, 24.08], [-5.81, -10.45, 24.08], [-0.94, -11.42, 23.22], [-3.19, -9.47, 23.19], [-2.38, -13.38, 21.44], [-4.69, -11.42, 21.51], [-2.03, -10.36, 20.5], [-4.35, -8.56, 20.61], [-3.46, -12.38, 19.02], [-5.88, -10.46, 19.0], [-0.93, -11.37, 17.93], [-3.33, -9.55, 18.0], [-0.94, -1.67, 31.8], [-3.19, -19.21, 31.57], [-0.53, -18.24, 30.9], [-2.84, -16.28, 30.9], [-2.04, -0.71, 29.18], [-4.34, -18.23, 29.18], [-6.94, -19.22, 28.36], [-1.69, -17.27, 28.32], [-0.94, -1.68, 26.62], [-3.19, -19.22, 26.6], [-0.56, -18.24, 25.73], [-2.82, -16.29, 25.74], [-2.07, -0.7, 24.08], [-4.31, -18.24, 24.08], [-6.94, -19.21, 23.22], [-1.69, -17.27, 23.19], [-0.94, -1.67, 21.34], [-3.14, -19.22, 21.43], [-0.58, -18.18, 20.66], [-2.67, -16.18, 20.53], [-1.94, -0.72, 18.62], [-4.02, -18.09, 18.89], [-6.58, -18.95, 18.4], [-1.42, -17.38, 17.95], [-5.44, -17.26, 31.8], [-0.19, -15.32, 31.57], [-5.03, -14.35, 30.9], [-7.34, -12.39, 30.9], [-6.54, -16.3, 29.18], [-1.34, -14.33, 29.18], [-3.94, -15.32, 28.36], [-6.19, -13.37, 28.32], [-5.44, -17.27, 26.62], [-0.19, -15.32, 26.6], [-5.06, -14.35, 25.73], [-7.32, -12.39, 25.74], [-6.57, -16.29, 24.08], [-1.31, -14.35, 24.08], [-3.94, -15.32, 23.22], [-6.19, -13.37, 23.19], [-5.35, -17.25, 21.42], [-0.15, -15.26, 21.52], [-5.02, -14.27, 20.6], [-7.36, -12.47, 20.48], [-6.55, -16.13, 19.08], [-1.24, -14.31, 18.15], [-3.88, -15.31, 18.08], [-6.03, -13.28, 17.99], [-3.94, -5.57, 31.8], [-6.19, -3.63, 31.57], [-3.53, -2.65, 30.9], [-5.84, -0.7, 30.9], [-5.04, -4.61, 29.18], [-7.34, -2.64, 29.18], [-2.44, -3.63, 28.36], [-4.69, -1.68, 28.32], [-3.94, -5.58, 26.62], [-6.19, -3.63, 26.6], [-3.56, -2.65, 25.73], [-5.82, -0.7, 25.74], [-5.07, -4.6, 24.08], [-7.31, -2.65, 24.08], [-2.44, -3.62, 23.22], [-4.69, -1.68, 23.19], [-4.01, -5.57, 21.43], [-6.24, -3.62, 21.44], [-3.6, -2.6, 20.69], [-5.77, -0.74, 20.71], [-5.35, -4.77, 18.93], [-7.33, -2.58, 18.69], [-2.84, -3.89, 18.36], [-4.65, -1.61, 18.12]], "largest_force_eV_per_A": 0.058}, "run_times": ["structure search with the learned potential PET-MAD and D3 (168 atoms): 317 s on 16 vCPUs (AMD EPYC).", "r²SCAN+rVV10 relaxation of a slab in our DFT code (168 atoms): 4,810 s on 16 vCPUs (AMD EPYC).", "r²SCAN+rVV10 relaxation of a slab in our DFT code, 2 runs (48 to 168 atoms): 507 to 3,589 s each on 16 vCPUs (AMD EPYC).", "r²SCAN+rVV10 single point of a slab in our DFT code (168 atoms): 433 s on 60 vCPUs (Intel Xeon).", "r²SCAN+rVV10 single point of a slab in our DFT code (48 atoms): 158 s on 16 vCPUs (AMD EPYC).", "r²SCAN+rVV10 relaxation of a slab in our DFT code (120 atoms): 237 s on 16 vCPUs (Intel Xeon).", "r²SCAN+rVV10 single point of a slab in our DFT code (120 atoms): 281 s on 16 vCPUs (Intel Xeon)."]}